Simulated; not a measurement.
{"formula": "AuSn", "space_group": "Pnma", "property": "phonon-limited electrical resistivity", "method": {"name": "Harmonic phonons and their coupling to the electrons by linear response in r²SCAN, without spin–orbit coupling, and then the Boltzmann equation, whose result our own script scales to the converged plasma energy", "program": "dft", "known_error": "In our tests it gave 0.35 to 1.6 times the measured resistivities of 37 compounds, and typically 0.85 times."}, "notes": ["The mesh of phonons stands for a supercell 11 Å wide. The electrons' smearing of 0.4 eV, with which the phonons were calculated, can hide a weak charge-density wave. For the sums over the Fermi surface, the phonons and their coupling were interpolated onto a much denser mesh.", "The resistivity that is given without an axis is the inverse of the conductivity's mean over directions, the mean free path is a mean too, and the plasma energy a root mean square.", "Spin–orbit coupling is left out, which may matter with Au.", "In our tests on 20 superconductors, λ in r²SCAN was typically 1.5 times the value inferred from experiment."], "caution": "Some of these results are doubtful; see the notes after them.", "structure": {"cell": {"a": 8.609, "b": 3.639, "c": 5.614}, "sites": [["Au", "4c", 0.0908, 0.25, 0.1654], ["Sn", "4c", 0.1516, 0.25, 0.6585]], "relaxed_in": "r²SCAN", "starting_structure": "a calculated one from the Alexandria database"}, "values": {"resistivity_300K_microohm_cm": 15, "resistivity_by_axis_300K_microohm_cm": {"a": 15, "b": 16, "c": 15}, "resistivity_rise_300K_percent_per_K": 0.34, "resistivity_77K_microohm_cm": 3.4, "resistivity_of_8nm_wire_along_best_of_three_axes_300K_microohm_cm": 23, "current_weighted_mean_free_path_300K_nm": 6.6, "drude_lifetime_300K_fs": 5.2, "electronic_thermal_conductivity_by_wiedemann_franz_300K_W_per_m_K": 48, "plasma_energy_eV": 7.8, "plasma_energy_by_axis_eV": {"a": 7.8, "b": 8.0, "c": 7.7}, "root_mean_square_fermi_speed_1e6_m_per_s": 1.12, "states_of_both_spins_at_fermi_level_per_eV_per_atom": 0.41, "electron_phonon_coupling_lambda": 0.77, "transport_electron_phonon_coupling": 0.78, "phonon_energy_below_which_half_of_the_transport_coupling_lies_meV": 6.8, "phonon_energy_below_which_half_of_the_resistivity_at_77K_lies_meV": 6.5}, "measured": ["Measured on AuSn (nickel arsenide structure, P63/mmc): resistivity 10 μΩ cm (298 K, approximate).", "Measured on SnAu (P63/mmc): resistivity 8 μΩ cm (298 K).", "Measured on AuSn (P63/mmc): resistivity 11.1 μΩ cm (298 K)."], "ground_state": {"method": "r²SCAN", "program": "dft", "energy_above_hull_meV_per_atom": 32, "magnetic_order": "none"}, "notes_on_the_results": {"notes": ["In μΩ cm, the resistivity is 1207 times the transport coupling, λ_tr, over the square of the plasma energy in eV, times 0.99 for how fully 300 K excites the phonons, and times 1.00 for the rest: the current favours the states that scatter least, and the bands change within kT of the Fermi level. The rise with temperature and the value at 77 K are by Ziman's formula, which at 77 K lay 10 to 80% above the full Boltzmann equation in our tests.", "The wire is a square one along c, the best of three directions at right angles, whose walls scatter every electron diffusely. Wires in other directions may differ: in our two tests on cubic metals, they gave up to 7% more in NiAl, and about twice as much in ReO₃.", "The mean free path isn't scaled to the converged plasma energy, and its convergence with the mesh for the Fermi surface wasn't checked. With an eighth of the points on the mesh for the Fermi surface, the resistivity comes out within 1%, and the wire's differs by 1%. The full mesh's density of states is within 3% of the converged one. The phonons' own mesh wasn't refined. At q = (0.5, 0, 0), q = (0.5, 0, 0.5), q = (0.5, 0.5, 0) and q = (0.5, 0.5, 0.5) in the reciprocal axes of the cell that is given, where a distortion would double the primitive cell, the phonons are merely interpolated, so an instability there could be missed.", "The remaining notes are on the crystal's structure and ground state.", "The crystal lies 32 meV per atom above another structure of this formula, a measured one (COD 1510301) in space group P6_3/mmc."]}, "run_times": {"this_property": ["r²SCAN single point, 2 runs (8 atoms): 5 s (48 k-points) and 23 s (480 k-points) on 4 vCPUs (AMD EPYC).", "r²SCAN relaxation, 2 runs (8 atoms, 5 steps): 9 s (210 k-points) and 16 s (480 k-points) on 16 vCPUs (AMD EPYC).", "r²SCAN DFPT electron–phonon coupling with its ground state, Boltzmann resistivity and Eliashberg equations (8 atoms, 216 k-points, 8-point q-mesh, 4,096-point fine k- and q-mesh): 68 min on 60 vCPUs (Intel Xeon).", "Together these used 68 vCPU-hours."]}}